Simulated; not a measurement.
{"formula": "Y2GaSn", "space_group": "Amm2", "property": "orbital make-up of the electronic states", "method": {"name": "r²SCAN, with Löwdin's projections of the states", "program": "our DFT code", "known_error": "In our tests on 61 crystals, our DFT code and VASP agreed within 0.05 eV on a centre and 1 point on a share nine times in ten, but another choice of orbitals often changes a share by 10 to 60% of itself, and typically moves a centre by 0.1 eV, or by 0.3 for an early metal's d and 0.7 for a metal's p."}, "notes": ["Our DFT code projects the states on free atoms' orbitals, made orthogonal by Löwdin's method, and our own script averages over energy, so counts and shares are approximate.", "A shell's centre is the mean energy of the middle 80% of its filled states, over all its element's atoms, and its marks are the means around their 10% and 90% points. Its count includes its share of the bonds, so a formally empty shell has one too.", "Energies are from the Fermi level, and states are counted down to −17 eV. A shell may have gaps between its marks, so its centre is a mean and needn't be a level. Weight in a distant band can pull a mark far out, and the centre too.", "Densities of states are of both spins, and are converged to about 5%, except beside narrow peaks and in dips. Those at the Fermi level are averaged over about 0.1 eV, so beside a steep edge they take in its tail.", "The rest of the states lies in shells that aren't named, such as most elements' outer s, or in no orbital, as between the atoms. Most metals' empty p shells aren't projected on, so their neighbours' counts and shares take in part of that weight.", "The d shell of Y is wide enough to take in part of the neighbours' states, so its weight in the filled states and at the Fermi level can be too high.", "These states are calculated without spin–orbit coupling, which would split Sn 5p."], "values": {"filled_shells": {"Y 4d": {"electrons_per_atom": 2.0, "centre_eV": -1.71, "lower_mark_eV": -5.9, "upper_mark_eV": -0.2}, "Ga 4s": {"electrons_per_atom": 1.2, "centre_eV": -6.19, "lower_mark_eV": -8.8, "upper_mark_eV": -3.0}, "Ga 4p": {"electrons_per_atom": 2.4, "centre_eV": -2.04, "lower_mark_eV": -5.9, "upper_mark_eV": -0.6}, "Sn 5s": {"electrons_per_atom": 1.3, "centre_eV": -7.67, "lower_mark_eV": -9.1, "upper_mark_eV": -4.6}, "Sn 5p": {"electrons_per_atom": 3.0, "centre_eV": -2.41, "lower_mark_eV": -5.4, "upper_mark_eV": -1.1}}, "states_at_the_fermi_level_per_eV_per_atom": 0.64, "mean_states_per_eV_per_atom_in_ranges_from_the_fermi_level": {"−1.5 to 0 eV": 0.69, "−0.3 to 0 eV": 0.7, "0 to 0.3 eV": 0.55, "0 to 1.5 eV": 0.5}, "shares_at_the_fermi_level_percent": {"Y 4d": 76, "Ga 4p": 12, "Sn 5p": 7, "the rest": 4}, "states_at_the_fermi_level_per_eV_per_atom_of_its_element": {"Y 4d": 0.98, "Ga 4s": 0.01, "Ga 4p": 0.31, "Sn 5s": 0.007, "Sn 5p": 0.18}}, "structure": {"cell": {"a": 4.145, "b": 4.467, "c": 11.115}, "sites": [["Y", "2a", 0, 0, 0], ["Y", "2b", 0.5, 0, 0.2783], ["Ga", "2a", 0, 0, 0.7294], ["Sn", "2b", 0.5, 0, 0.5631]], "relaxed_in": "r²SCAN", "starting_structure": "a calculated one from the Open Quantum Materials Database"}, "ground_state": {"method": "r²SCAN", "program": "our DFT code", "energy_above_hull_meV_per_atom": 12, "magnetic_order": "none"}, "notes_on_the_results": {"notes": ["Within 1.5 eV of the Fermi level the density of states, per eV and atom and averaged over about 0.1 eV, is highest (1.28) at −1.30 eV. It stays above half of that from −1.93 to −1.07 eV, which reaches beyond those 1.5 eV. Within 1.5 eV of the Fermi level it is lowest (0.38) at −0.70 eV."]}, "run_times": {"this_property": ["Our DFT code, r²SCAN single point with density of states (4 atoms, 9×9×9 k-mesh, 16×16×16 k-mesh for the density of states): 21 s on 16 vCPUs (AMD EPYC)."]}}